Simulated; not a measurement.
{"formula": "SrBi4Si3O13", "space_group": "P6_3", "property": "refractive index and optical absorption", "method": {"name": "r²SCAN with spin–orbit coupling, by independent particles, with the shift that would give HSE06's gap without the coupling, and without excitons, local fields or phonons", "program": "dft", "known_error": "In our tests it missed 15 measured gaps of compounds of Tl, Pb or Bi by 0.4 eV on average, mostly too low, and eight refractive indices were 4% too high."}, "notes": ["Each transition is smeared by 0.1 eV, which limits how well an onset is placed.", "The remaining notes are on the crystal's structure and ground state.", "With spin–orbit coupling a gap in r²SCAN is usually too narrow, so it needn't be nearer the real one than the gap without."], "caution": "The crystal's structure or ground state is in some doubt; see the notes after the results.", "values": {"refractive_index_at_long_wavelengths": 2.07, "electronic_permittivity": 4.29, "refractive_index_at_589_nm": 2.14, "refractive_index_at_589_nm_by_polarisation": {"across c": 2.16, "along c": 2.09}, "birefringence_at_long_wavelengths": 0.051, "birefringence_at_589_nm": 0.063, "abbe_number": 23, "onset_of_direct_absorption_at_1_per_μm_eV": 4.33, "onset_above_band_gap_eV": 0.1, "onset_of_direct_absorption_at_10_per_μm_eV": 4.46, "direct_absorption_at_589_nm_per_μm": 0, "efficiency_of_an_ideal_solar_cell_0.5_μm_thick_by_direct_absorption_percent": 0.0}, "structure": {"cell": {"a": 9.671, "c": 7.227}, "sites": [["Sr", "2b", "1/3", "2/3", -0.0046], ["Bi", "2b", "1/3", "2/3", 0.4825], ["Bi", "6c", 0.0137, 0.2385, 0.7901], ["Si", "6c", 0.0231, 0.6214, 0.752], ["O", "2a", 0, 0, 0.3497], ["O", "6c", 0.0697, 0.7395, 0.5704], ["O", "6c", 0.0984, 0.7513, 0.9223], ["O", "6c", 0.1179, 0.5228, 0.7431], ["O", "6c", 0.1678, 0.4939, 0.2703]], "relaxed_in": "r²SCAN", "starting_structure": "a guess, made by putting other elements into another crystal's structure, and relaxing or resizing it with learned potentials"}, "ground_state": {"method": "r²SCAN", "program": "dft", "energy_above_hull_meV_per_atom": 7, "magnetic_order": "none"}, "notes_on_the_results": {"notes": ["Every transition is moved up by 0.76 eV, which without the coupling would make the least direct gap 5.06 eV, as in HSE06. The coupling narrows r²SCAN's least direct gap by 0.72 eV, to 3.58 eV, which the shift makes 4.33 eV. It narrows r²SCAN's band gap by 0.65 eV, and the same change turns the 4.88 eV in HSE06 into 4.23 eV.", "Up to 11 eV, the mean ε₂, smoothed by 0.1 eV, has peaks of 4.7 at 5.1 eV, 5.3 at 6.8 eV and 4.8 at 8.0 eV.", "Without the coupling, by the same functional and shift, absorption would reach 1 per μm at 5.06 eV, which is 0.18 eV above its band gap of 4.88 eV; the index at 589 nm would be 2.08; the Abbe number would be 29.3; a film's efficiency would be 0.0%.", "The remaining notes are on the crystal's structure and ground state.", "The ground state's band edges weren't searched for again with spin–orbit coupling, so its gap with that may be too wide.", "Without spin–orbit coupling, a wide gap in r²SCAN of an oxide of Bi is typically within about 10% of the measured edge of absorption."]}, "run_times": {"this_property": ["r²SCAN single point (42 atoms, 36 k-points): 40 s on 4 vCPUs (AMD EPYC).", "HSE06 single point with band energies (42 atoms, 12 k-points, bands at 8 k-points): 2.1 min on 16 vCPUs (AMD EPYC).", "r²SCAN+SOC single point with band energies (42 atoms, 36 k-points, with a search for the band edges over many further k-points): 47 s on 16 vCPUs (AMD EPYC).", "r²SCAN+SOC single point with independent-particle optics (42 atoms, 36 k-points, 972-point k-mesh for the optics, 590 bands): 26 min on 16 vCPUs (AMD EPYC).", "r²SCAN single point with independent-particle optics (42 atoms, 36 k-points, 972-point k-mesh for the optics, 295 bands): 3.3 min on 16 vCPUs (AMD EPYC).", "r²SCAN single point with independent-particle optics (42 atoms, 36 k-points, 295 bands, k·p interpolation between the k-points): 3.4 min on 4 vCPUs (AMD EPYC).", "Together these used 8.8 vCPU-hours."]}}